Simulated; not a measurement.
{"formula": "Cs6Br2Cl3F", "space_group": "C2/m", "property": "Bader charges", "method": {"name": "r²SCAN+rVV10, with Bader's analysis of the density", "program": "our DFT code", "known_error": "In our tests on over 100 crystals, our DFT code's and VASP's mean charges of an element differed by 0.01 e in the median, and by about 0.3 e at most, in perchlorates, where our DFT code's match a calculation with all the electrons."}, "notes": ["A Bader charge is not an oxidation state: in a salt it's usually smaller, and in an alloy it also counts how the atoms share the space.", "Our own script averages the atoms' charges, and gives any maximum of the density on a bond between two like atoms of a non-metal or metalloid to those atoms.", "The remaining notes are on the crystal's structure and ground state.", "The gap of a halide in r²SCAN+rVV10 is typically 25 to 35% too narrow, by our tests."], "values": {"mean_charges_e": {"Cs": 0.85, "Br": -0.82, "Cl": -0.85, "F": -0.9}, "mean_basin_volumes_Å3": {"Cs": 39.8, "Br": 45.5, "Cl": 39.8, "F": 22.7}}, "structure": {"cell": {"a": 21.094, "b": 4.855, "c": 9.777, "beta": 103.21}, "sites": [["Cs", "4i", 0.1517, 0, 0.5686], ["Cs", "4i", 0.1649, 0, 0.0964], ["Cs", "4i", 0.494, 0, 0.7198], ["Br", "4i", 0.3369, 0, 0.1671], ["Cl", "2a", 0, 0, 0], ["Cl", "4i", 0.3265, 0, 0.6567], ["F", "2c", 0, 0, 0.5]], "relaxed_in": "r²SCAN+rVV10", "starting_structure": "a calculated one from the Alexandria database"}, "ground_state": {"method": "r²SCAN+rVV10", "program": "our DFT code", "energy_above_hull_meV_per_atom": 73, "magnetic_order": "none"}, "notes_on_the_results": {"notes": ["The basins leave out 3% of the cell, where the density is under 0.001 electrons per bohr³."]}, "run_times": {"this_property": ["Our DFT code, r²SCAN+rVV10 single point with Bader charges (12 atoms, 96 k-points): 20 s on 16 vCPUs (Intel Xeon)."]}}